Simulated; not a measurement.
{"formula": "Th4CmO10", "space_group": "I4/mmm", "property": "effective masses", "method": {"name": "r²SCAN without spin–orbit coupling or phonons, as the bare bands' conductivity masses, averaged over each edge's carriers at 300 K", "program": "The DFT code and BoltzTraP2 26.3.1", "known_error": "We have no test on magnets or on bands as narrow as its electrons', whose masses depend strongly on the functional, and whose real carriers often hop as small polarons."}, "notes": ["A carrier's mass is the harmonic mean over directions.", "The distance to the next band is the least at one k-point, among the states within 0.1 eV of the edge.", "The moments are held in their order, which a real crystal may have lost at 300 K. Another order, even of nearly the same energy, can halve or double a heavy mass.", "Values are capped at 50 mₑ. A heavier mass is only rough, and the interpolation's noise can make it far too light.", "In reality an actinide's 5f bands are much changed by spin–orbit coupling and by correlation, which are left out, so the figures for any edge that is made of them are only a rough guide.", "The remaining notes are on the crystal's structure and ground state.", "Nearly all the compounds of Cm from which the hull is built are copies of like elements' compounds, so a missing competing phase is likelier than usual.", "A partly filled 5f shell has several states in r²SCAN, and a calculation can end in one that is up to 0.1 eV per atom above the lowest, with another gap and another ranking of the magnetic orders.", "The ground state's moments on curium are the spins alone, without the orbital moments that spin–orbit coupling brings. The real moments on curium, and their order, may be quite different, or they may vanish.", "r²SCAN puts the filled 5f levels of curium too high and the empty ones too low, so the real gap may be much wider than r²SCAN's, as it was by 1.5 to 2 eV in our tests of three dioxides.", "r²SCAN can choose the wrong magnetic order, or give one to a crystal that really has none."], "caution": "Some of these results are doubtful; see the notes after them.", "values": {"electron_mass_mₑ": 4.4, "electron_masses_by_direction_mₑ": {"in the ab plane": 3.0, "along c": "over 50"}, "electron_density_of_states_mass_mₑ": 4.2, "effective_density_of_conduction_states_at_300_K_per_cm3": 2.2e+20, "distance_to_the_next_conduction_band_of_its_spin_eV": 2.93, "hole_mass_mₑ": 1.9, "hole_masses_by_direction_mₑ": {"in the ab plane": 1.3, "along c": 39}, "hole_density_of_states_mass_mₑ": 3.8, "effective_density_of_valence_states_at_300_K_per_cm3": 1.9e+20, "distance_to_the_next_valence_band_of_its_spin_eV": 0.08}, "structure": {"cell": {"a": 3.938, "c": 27.794}, "sites": [["Th", "4e", 0, 0, 0.1994], ["Th", "4e", 0, 0, 0.4019], ["Cm", "2a", 0, 0, 0], ["O", "4d", 0, 0.5, 0.25], ["O", "8g", 0, 0.5, 0.0483], ["O", "8g", 0, 0.5, 0.1489]], "relaxed_in": "r²SCAN", "starting_structure": "a guess, made by putting other elements into another crystal's structure, with its cell estimated from like compounds, by learned potentials and a fit to DFT's volumes"}, "ground_state": {"method": "r²SCAN", "program": "dft", "energy_above_hull_meV_per_atom": 12, "magnetic_order": "antiferromagnetic"}, "notes_on_the_results": {"notes": ["Electrons: 2.95 mₑ in the ab plane and 20000 along c, with a harmonic mean of 4.42. Their density-of-states mass, with all bands and valleys, is 4.19 mₑ. At the edge's own wavevector, the next band of its spin lies 3.08 eV higher. Among the states within 0.1 eV of the edge, that vertical distance falls to about 2.93 eV.", "HSE06 puts a band edge in another valley, so the masses may differ from these.", "The gap of these bands, 0.36 eV, is well under HSE06's, 1.23, so their edges may be other states than the real ones, or have other shapes.", "The magnetic cell is twice as large as the crystal's primitive cell. That folds the bands, so the next band can be the same one, brought from another wavevector."]}, "run_times": {"this_property": ["r²SCAN single point with band energies, 8 runs (30 atoms, 200 k-points, spin-polarised): from 2.7 min (bands at 35 k-points) to 5.8 min (bands at 195 k-points) on 16 vCPUs (Intel Xeon), summing to 32 min.", "BoltzTraP2, band interpolation and Boltzmann transport (30 atoms, 18 bands, 457 irreducible k-points): 5 s on 4 vCPUs (AMD EPYC).", "Together these used 8.5 vCPU-hours."]}}